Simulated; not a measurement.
{"material": "amorphous Sc₀.₈Y₀.₂O₁.₅ on SiGe₃", "family": "amorphous insulators on silicon, germanium and other cubic channels", "design": {"channel": "SiGe3", "host": "Sc", "guest": "Y", "share": 0.2, "nitrogen": 0}, "what": "one periodic stack of amorphous Sc₀.₈Y₀.₂O₁.₅ and SiGe₃(001), with two interfaces", "formula": "Sc40Y10Ge64O91Si24", "method": "A stack is periodic, with two abrupt interfaces on SiGe₃(001), and has no native oxide, interlayer, hydrogen or fixed charge. The insulator has just enough extra anions to take the electrons of the faces' cut bonds. The channel is an unstrained, ordered cell of eight atoms, and not a random alloy. The insulator was melted and quenched between the faces by the learned potential PET-MAD, with every mass set to 25 u, under restraints that keep the channel whole, its back bonds free of anions, the anions apart and the film unpolarised. Then r²SCAN relaxed it for up to about eight steps at one k-point, with the channel's inner planes held, and lined up the two sides by the potentials at their atoms. The insulator's edges are medians over 6 cells of the glass alone, which PET-MAD quenched and r²SCAN relaxed. They are from PBE0 with 1/ε∞ of exact exchange, in one snapshot of PET-MAD's zero-point and 300 K vibrations. The channel's edges are HSE06's at r²SCAN's lattice, with the valence edge raised as spin–orbit coupling raises r²SCAN's. The code is our DFT code, but for the channel's lattice and spin–orbit shift and the glass's ε∞, which are VASP's.", "check_against_measurements": {"summary": "This method failed its check, against internal photoemission from one group on 12 channels and photoemission from seven groups on silicon. Between channels, a change in the insulator's conduction edge over the channel's valence edge was 0.68 eV off (root mean square), where 0.5 was allowed and predicting no change gives 0.70. A change of insulator was 0.69 eV off for electrons, against 0.64, and 0.87 for holes, against 0.92. Without silica, both were about twice as far off as predicting no change. Against internal photoemission, the conduction edges of insulators other than silica lay 0.5 eV too low on silicon, on average, and 0.5 eV too high on germanium. Barriers for holes were 0.7 eV too high on average, and Al₂O₃'s and HfO₂'s on silicon 0.9 to 2.3 eV too high. Nine of the alloy channels weren't compared, SiGe among them. The channel's gap, which the barrier for electrons subtracts, is unchecked, as are the density, the permittivity and the bonds.", "properties": {}}, "caveats": ["The potential feels no long-range field, and it sets where the ions near the interface end up, and so the interface's dipole. Melting eight pairs again in r²SCAN moved their mean barriers by up to 0.7 eV, and the standard errors leave that out.", "A stack has a gap if r²SCAN gives it over 0.3 eV at its one k-point. The others are averaged in, and the mean is unsound if they are the majority.", "By our own rule, a cell is partly crystallised if its cations' strongest Bragg peak is over half a perfect crystal's. Glassy ones have 0.15 to 0.4 of it, and some lie between.", "The hybrid's gaps of these glasses can miss those of real films by about 2 eV either way. Silica's is 9.9 eV against a measured 8.9 (Afanas'ev and Stesmans, 2000)."], "this_stack": {"electron_barrier_ev": 2.13, "hole_barrier_ev": 3.007, "r2scan_gap_at_one_k_point_ev": 1.051}, "mean_of_all_stacks": {"electron_barrier_ev": 2.352, "hole_barrier_ev": 2.785, "percent_with_a_gap": 90.0}, "partly_crystallised": false, "strongest_bragg_peak_of_the_cations": 0.308, "mean_atom_of_the_channel_faces": {"bonds_to_insulator_anions": 2.125, "bonds_to_insulator_cations": 0.062, "bonds_along_the_face": 0.0, "share_with_under_four_bonds": 0.0}, "largest_force_left_ev_angstrom": 0.055, "quench_ps": 13.8, "structure_from_learned_potential": {"lattice_angstrom": [[11.229, 0.0, 0.0], [0.0, 11.229, 0.0], [0.0, 0.0, 30.716]], "sites_fractional": [["Ge", 0.0251, 0.0155, 0.4511], ["Ge", 0.2298, 0.2273, 0.4445], ["Ge", 0.0113, 0.521, 0.4657], ["Ge", 0.2237, 0.7499, 0.4768], ["Ge", 0.5107, 0.0105, 0.4521], ["Ge", 0.727, 0.2354, 0.4563], ["Ge", 0.5104, 0.5171, 0.4635], ["Ge", 0.7356, 0.7345, 0.4521], ["Ge", 0.3689, 0.1107, 0.404], ["Ge", 0.3622, 0.6334, 0.4193], ["Ge", 0.8716, 0.1254, 0.4111], ["Ge", 0.8765, 0.6161, 0.4113], ["Si", 0.1191, 0.3861, 0.4125], ["Si", 0.1317, 0.8636, 0.4119], ["Si", 0.6185, 0.3801, 0.4132], ["Si", 0.6251, 0.8747, 0.4082], ["Si", 0.2425, 0.9864, 0.3638], ["Si", 0.2506, 0.5027, 0.3687], ["Si", 0.7502, 0.9984, 0.3657], ["Si", 0.7468, 0.4949, 0.367], ["Ge", 0.9985, 0.2563, 0.3669], ["Ge", 0.9996, 0.7493, 0.3668], ["Ge", 0.4992, 0.2518, 0.3663], ["Ge", 0.494, 0.7467, 0.3677], ["Ge", 0.1264, 0.1236, 0.3199], ["Ge", 0.3736, 0.3764, 0.3199], ["Ge", 0.1264, 0.6236, 0.3199], ["Ge", 0.3736, 0.8764, 0.3199], ["Ge", 0.6264, 0.1236, 0.3199], ["Ge", 0.8736, 0.3764, 0.3199], ["Ge", 0.6264, 0.6236, 0.3199], ["Ge", 0.8736, 0.8764, 0.3199], ["Ge", 0.0014, 0.9986, 0.2732], ["Ge", 0.2486, 0.2514, 0.2732], ["Ge", 0.0014, 0.4986, 0.2732], ["Ge", 0.2486, 0.7514, 0.2732], ["Ge", 0.5014, 0.9986, 0.2732], ["Ge", 0.7486, 0.2514, 0.2732], ["Ge", 0.5014, 0.4986, 0.2732], ["Ge", 0.7486, 0.7514, 0.2732], ["Ge", 0.3736, 0.1236, 0.2275], ["Ge", 0.3736, 0.6236, 0.2275], ["Ge", 0.8736, 0.1236, 0.2275], ["Ge", 0.8736, 0.6236, 0.2275], ["Si", 0.1264, 0.3764, 0.2275], ["Si", 0.1264, 0.8764, 0.2275], ["Si", 0.6264, 0.3764, 0.2275], ["Si", 0.6264, 0.8764, 0.2275], ["Si", 0.2486, 0.9986, 0.1828], ["Si", 0.2486, 0.4986, 0.1828], ["Si", 0.7486, 0.9986, 0.1828], ["Si", 0.7486, 0.4986, 0.1828], ["Ge", 0.0014, 0.2514, 0.1828], ["Ge", 0.0014, 0.7514, 0.1828], ["Ge", 0.5014, 0.2514, 0.1828], ["Ge", 0.5014, 0.7514, 0.1828], ["Ge", 0.1264, 0.1236, 0.1371], ["Ge", 0.3736, 0.3764, 0.1371], ["Ge", 0.1264, 0.6236, 0.1371], ["Ge", 0.3736, 0.8764, 0.1371], ["Ge", 0.6264, 0.1236, 0.1371], ["Ge", 0.8736, 0.3764, 0.1371], ["Ge", 0.6264, 0.6236, 0.1371], ["Ge", 0.8736, 0.8764, 0.1371], ["Ge", 0.0035, 0.003, 0.0881], ["Ge", 0.2461, 0.2535, 0.088], ["Ge", 0.0026, 0.5024, 0.0868], ["Ge", 0.2475, 0.7515, 0.0908], ["Ge", 0.5056, 0.9999, 0.0901], ["Ge", 0.7561, 0.2439, 0.0885], ["Ge", 0.4971, 0.5048, 0.0887], ["Ge", 0.7538, 0.7466, 0.0863], ["Ge", 0.3721, 0.1194, 0.0452], ["Ge", 0.363, 0.6286, 0.0416], ["Ge", 0.885, 0.1221, 0.0361], ["Ge", 0.8795, 0.6198, 0.0342], ["Si", 0.1354, 0.3892, 0.0401], ["Si", 0.1369, 0.8827, 0.0449], ["Si", 0.6303, 0.3769, 0.0485], ["Si", 0.6403, 0.8885, 0.0432], ["Si", 0.281, 0.976, 0.9983], ["Si", 0.2535, 0.5073, 0.9878], ["Si", 0.7809, 0.9753, 0.9905], ["Si", 0.7616, 0.4573, 0.9966], ["Ge", 0.9991, 0.2829, 0.9918], ["Ge", 0.0092, 0.7812, 0.9924], ["Ge", 0.5172, 0.2371, 0.0061], ["Ge", 0.4913, 0.776, 0.0047], ["Sc", 0.0767, 0.1798, 0.8405], ["O", 0.7507, 0.5178, 0.579], ["O", 0.7575, 0.0088, 0.8305], ["O", 0.9256, 0.8094, 0.853], ["O", 0.2249, 0.8916, 0.5068], ["Y", 0.4854, 0.8551, 0.9006], ["O", 0.5737, 0.5459, 0.7086], ["O", 0.7035, 0.3718, 0.6648], ["O", 0.4607, 0.8606, 0.7002], ["O", 0.1008, 0.6397, 0.4908], ["O", 0.6701, 0.9795, 0.7477], ["Sc", 0.5938, 0.2812, 0.8289], ["Sc", 0.919, 0.6873, 0.6248], ["O", 0.9539, 0.3289, 0.8629], ["O", 0.0213, 0.7098, 0.7745], ["O", 0.4737, 0.4712, 0.5175], ["O", 0.2449, 0.4467, 0.5647], ["O", 0.86, 0.3664, 0.9739], ["Sc", 0.558, 0.2961, 0.6317], ["O", 0.9531, 0.3075, 0.5998], ["Sc", 0.8379, 0.9434, 0.8813], ["O", 0.1849, 0.7888, 0.6734], ["O", 0.9484, 0.2028, 0.7864], ["O", 0.7755, 0.6459, 0.8064], ["O", 0.6832, 0.2492, 0.8878], ["O", 0.9839, 0.9693, 0.5038], ["O", 0.5294, 0.6894, 0.7836], ["Sc", 0.939, 0.6324, 0.8393], ["O", 0.3386, 0.2905, 0.4775], ["O", 0.7929, 0.7778, 0.5033], ["Sc", 0.1366, 0.0341, 0.5412], ["Y", 0.6092, 0.1037, 0.5484], ["O", 0.1053, 0.5876, 0.8639], ["O", 0.9249, 0.9788, 0.748], ["Sc", 0.6257, 0.5542, 0.8185], ["O", 0.2609, 0.8409, 0.7743], ["O", 0.2476, 0.9705, 0.5914], ["O", 0.4923, 0.2678, 0.9481], ["O", 0.0404, 0.768, 0.581], ["O", 0.3763, 0.4631, 0.9666], ["O", 0.7342, 0.4112, 0.8339], ["Sc", 0.1003, 0.907, 0.6342], ["O", 0.4821, 0.3357, 0.7001], ["O", 0.622, 0.7258, 0.6513], ["O", 0.5368, 0.7141, 0.5646], ["Sc", 0.8942, 0.8834, 0.5517], ["Sc", 0.6577, 0.5482, 0.6437], ["O", 0.6991, 0.2258, 0.5961], ["Sc", 0.3457, 0.2246, 0.7048], ["O", 0.988, 0.4966, 0.793], ["O", 0.1858, 0.8535, 0.8611], ["O", 0.527, 0.4184, 0.7871], ["Sc", 0.1917, 0.6973, 0.9009], ["O", 0.6168, 0.1229, 0.4711], ["Sc", 0.6467, 0.3755, 0.7283], ["O", 0.6791, 0.4858, 0.9538], ["O", 0.2912, 0.3369, 0.7536], ["Sc", 0.1841, 0.6178, 0.6629], ["O", 0.7586, 0.2672, 0.5108], ["O", 0.7491, 0.7551, 0.7335], ["Sc", 0.8756, 0.3626, 0.7966], ["O", 0.1682, 0.5517, 0.9482], ["Sc", 0.8773, 0.6139, 0.742], ["O", 0.1444, 0.0685, 0.7905], ["Sc", 0.8359, 0.3756, 0.5549], ["Y", 0.6641, 0.8382, 0.8054], ["O", 0.464, 0.1389, 0.6588], ["Sc", 0.5068, 0.452, 0.924], ["O", 0.2841, 0.6546, 0.6068], ["O", 0.6319, 0.1302, 0.9948], ["O", 0.9249, 0.2044, 0.683], ["O", 0.8695, 0.5544, 0.8954], ["O", 0.2432, 0.2572, 0.6474], ["Sc", 0.3561, 0.3279, 0.5373], ["O", 0.0703, 0.2941, 0.9414], ["Sc", 0.1366, 0.5688, 0.7631], ["Sc", 0.6202, 0.1325, 0.9295], ["O", 0.4585, 0.2214, 0.5748], ["O", 0.7902, 0.7602, 0.5871], ["O", 0.6788, 0.8253, 0.8798], ["Sc", 0.7932, 0.0921, 0.7772], ["Y", 0.7211, 0.6673, 0.9191], ["O", 0.8157, 0.4395, 0.739], ["Sc", 0.0905, 0.4236, 0.8947], ["O", 0.5911, 0.5741, 0.881], ["O", 0.1994, 0.3261, 0.8564], ["Y", 0.8492, 0.123, 0.6214], ["O", 0.429, 0.1929, 0.8264], ["Sc", 0.1498, 0.6216, 0.5639], ["O", 0.9963, 0.0409, 0.8725], ["Sc", 0.4084, 0.4825, 0.7364], ["Y", 0.3365, 0.026, 0.8081], ["Sc", 0.4179, 0.5748, 0.5733], ["O", 0.6352, 0.6211, 0.4775], ["O", 0.1303, 0.1261, 0.4746], ["O", 0.3819, 0.8809, 0.9778], ["O", 0.3623, 0.708, 0.881], ["Y", 0.3839, 0.8565, 0.5543], ["O", 0.4462, 0.3699, 0.8724], ["Y", 0.0627, 0.8816, 0.8044], ["Sc", 0.5405, 0.0165, 0.7023], ["O", 0.1679, 0.0184, 0.6842], ["Sc", 0.3711, 0.1982, 0.8919], ["O", 0.6927, 0.2396, 0.7733], ["O", 0.3067, 0.5519, 0.7977], ["O", 0.3042, 0.6837, 0.524], ["O", 0.0406, 0.5425, 0.7074], ["Sc", 0.14, 0.3307, 0.5997], ["O", 0.5618, 0.7354, 0.9554], ["O", 0.0033, 0.0165, 0.5891], ["O", 0.9473, 0.4604, 0.5127], ["O", 0.3831, 0.0642, 0.7372], ["O", 0.4693, 0.8836, 0.8283], ["Sc", 0.3352, 0.3773, 0.8176], ["O", 0.2352, 0.0961, 0.8707], ["O", 0.5118, 0.9686, 0.5919], ["Sc", 0.5766, 0.7219, 0.7137], ["O", 0.4784, 0.0541, 0.9039], ["O", 0.511, 0.4661, 0.6131], ["O", 0.4782, 0.967, 0.5052], ["Sc", 0.8082, 0.3826, 0.8947], ["Sc", 0.368, 0.7289, 0.8142], ["O", 0.7088, 0.9872, 0.6608], ["O", 0.872, 0.8609, 0.9773], ["O", 0.0888, 0.8058, 0.9421], ["Sc", 0.65, 0.871, 0.6124], ["Sc", 0.6953, 0.6583, 0.5442], ["O", 0.2144, 0.2002, 0.5615], ["O", 0.0587, 0.5408, 0.6171], ["Sc", 0.3366, 0.1228, 0.6104], ["O", 0.8294, 0.5865, 0.668], ["O", 0.7556, 0.0116, 0.9391], ["Sc", 0.8156, 0.897, 0.7044], ["Y", 0.0492, 0.1195, 0.7278], ["O", 0.7582, 0.9899, 0.5704], ["O", 0.9366, 0.8421, 0.6595], ["Sc", 0.1371, 0.9739, 0.9051], ["Sc", 0.2845, 0.8948, 0.7123], ["O", 0.2812, 0.5803, 0.7131], ["Y", 0.9099, 0.406, 0.6716], ["O", 0.2145, 0.0407, 0.9591]]}, "structure_after_r2scan": {"lattice_angstrom": [[11.229, 0.0, 0.0], [0.0, 11.229, 0.0], [0.0, 0.0, 30.716]], "sites_fractional": [["Ge", 0.0189, 0.0147, 0.4518], ["Ge", 0.2264, 0.2231, 0.4454], ["Ge", 0.0062, 0.5174, 0.4656], ["Ge", 0.2185, 0.7439, 0.476], ["Ge", 0.5083, 0.0103, 0.4521], ["Ge", 0.7237, 0.2338, 0.4564], ["Ge", 0.5084, 0.5149, 0.4635], ["Ge", 0.7316, 0.7329, 0.4529], ["Ge", 0.3653, 0.1089, 0.4042], ["Ge", 0.3609, 0.6319, 0.4209], ["Ge", 0.8687, 0.1255, 0.4117], ["Ge", 0.8728, 0.616, 0.4118], ["Si", 0.1186, 0.384, 0.4138], ["Si", 0.1264, 0.8636, 0.4132], ["Si", 0.6168, 0.3783, 0.4139], ["Si", 0.6234, 0.8744, 0.4092], ["Si", 0.2403, 0.9838, 0.3637], ["Si", 0.2498, 0.5019, 0.369], ["Si", 0.7492, 0.9974, 0.3656], ["Si", 0.745, 0.4937, 0.3668], ["Ge", 0.998, 0.2554, 0.367], ["Ge", 0.9981, 0.7487, 0.3664], ["Ge", 0.4978, 0.2498, 0.3662], ["Ge", 0.4929, 0.7457, 0.3679], ["Ge", 0.1264, 0.1236, 0.3199], ["Ge", 0.3736, 0.3764, 0.3199], ["Ge", 0.1264, 0.6236, 0.3199], ["Ge", 0.3736, 0.8764, 0.3199], ["Ge", 0.6264, 0.1236, 0.3199], ["Ge", 0.8736, 0.3764, 0.3199], ["Ge", 0.6264, 0.6236, 0.3199], ["Ge", 0.8736, 0.8764, 0.3199], ["Ge", 0.0014, 0.9986, 0.2732], ["Ge", 0.2486, 0.2514, 0.2732], ["Ge", 0.0014, 0.4986, 0.2732], ["Ge", 0.2486, 0.7514, 0.2732], ["Ge", 0.5014, 0.9986, 0.2732], ["Ge", 0.7486, 0.2514, 0.2732], ["Ge", 0.5014, 0.4986, 0.2732], ["Ge", 0.7486, 0.7514, 0.2732], ["Ge", 0.3736, 0.1236, 0.2275], ["Ge", 0.3736, 0.6236, 0.2275], ["Ge", 0.8736, 0.1236, 0.2275], ["Ge", 0.8736, 0.6236, 0.2275], ["Si", 0.1264, 0.3764, 0.2275], ["Si", 0.1264, 0.8764, 0.2275], ["Si", 0.6264, 0.3764, 0.2275], ["Si", 0.6264, 0.8764, 0.2275], ["Si", 0.2486, 0.9986, 0.1828], ["Si", 0.2486, 0.4986, 0.1828], ["Si", 0.7486, 0.9986, 0.1828], ["Si", 0.7486, 0.4986, 0.1828], ["Ge", 0.0014, 0.2514, 0.1828], ["Ge", 0.0014, 0.7514, 0.1828], ["Ge", 0.5014, 0.2514, 0.1828], ["Ge", 0.5014, 0.7514, 0.1828], ["Ge", 0.1264, 0.1236, 0.1371], ["Ge", 0.3736, 0.3764, 0.1371], ["Ge", 0.1264, 0.6236, 0.1371], ["Ge", 0.3736, 0.8764, 0.1371], ["Ge", 0.6264, 0.1236, 0.1371], ["Ge", 0.8736, 0.3764, 0.1371], ["Ge", 0.6264, 0.6236, 0.1371], ["Ge", 0.8736, 0.8764, 0.1371], ["Ge", 0.0017, 0.0045, 0.0882], ["Ge", 0.2449, 0.2541, 0.0894], ["Ge", 0.0023, 0.5026, 0.0867], ["Ge", 0.2461, 0.7537, 0.0917], ["Ge", 0.5042, 0.9989, 0.0916], ["Ge", 0.7576, 0.2433, 0.0888], ["Ge", 0.4995, 0.5032, 0.0905], ["Ge", 0.7523, 0.7481, 0.0868], ["Ge", 0.3672, 0.1158, 0.0475], ["Ge", 0.3701, 0.6315, 0.046], ["Ge", 0.886, 0.1261, 0.035], ["Ge", 0.8746, 0.6212, 0.0342], ["Si", 0.1411, 0.3923, 0.0408], ["Si", 0.1329, 0.8827, 0.045], ["Si", 0.6286, 0.3744, 0.0491], ["Si", 0.6378, 0.8903, 0.0442], ["Si", 0.277, 0.9766, 0.9986], ["Si", 0.2667, 0.5167, 0.9934], ["Si", 0.7668, 0.9874, 0.9919], ["Si", 0.7615, 0.4544, 0.998], ["Ge", 0.0058, 0.2891, 0.9923], ["Ge", 0.9955, 0.7882, 0.9944], ["Ge", 0.5166, 0.2275, 0.0103], ["Ge", 0.4893, 0.7778, 0.007], ["Sc", 0.0551, 0.1705, 0.8398], ["O", 0.7469, 0.5173, 0.5807], ["O", 0.733, 0.018, 0.8338], ["O", 0.9008, 0.8126, 0.8469], ["O", 0.2215, 0.8874, 0.5061], ["Y", 0.4734, 0.8511, 0.9014], ["O", 0.5671, 0.5397, 0.7121], ["O", 0.6961, 0.3703, 0.6645], ["O", 0.4513, 0.8565, 0.7022], ["O", 0.095, 0.636, 0.491], ["O", 0.6601, 0.9675, 0.7497], ["Sc", 0.5769, 0.2679, 0.8237], ["Sc", 0.9093, 0.6849, 0.625], ["O", 0.9189, 0.317, 0.8659], ["O", 0.0102, 0.7019, 0.7742], ["O", 0.466, 0.4693, 0.5174], ["O", 0.2336, 0.4364, 0.5654], ["O", 0.8653, 0.368, 0.9777], ["Sc", 0.5499, 0.2936, 0.6315], ["O", 0.9475, 0.3019, 0.6001], ["Sc", 0.822, 0.9419, 0.8813], ["O", 0.1771, 0.7824, 0.6737], ["O", 0.9318, 0.1956, 0.7865], ["O", 0.765, 0.6318, 0.8049], ["O", 0.6292, 0.2725, 0.8906], ["O", 0.9778, 0.9671, 0.5047], ["O", 0.5195, 0.6846, 0.7861], ["Sc", 0.9265, 0.6341, 0.8389], ["O", 0.3372, 0.2764, 0.4798], ["O", 0.7868, 0.7747, 0.5048], ["Sc", 0.1318, 0.026, 0.5411], ["Y", 0.605, 0.1031, 0.5482], ["O", 0.0862, 0.5877, 0.8707], ["O", 0.911, 0.9742, 0.7489], ["Sc", 0.6125, 0.5454, 0.8179], ["O", 0.2486, 0.8363, 0.7755], ["O", 0.2406, 0.9606, 0.5921], ["O", 0.4719, 0.2493, 0.9536], ["O", 0.0296, 0.7654, 0.581], ["O", 0.3866, 0.4624, 0.9733], ["O", 0.7173, 0.3963, 0.8285], ["Sc", 0.0931, 0.9025, 0.6349], ["O", 0.4726, 0.3328, 0.7], ["O", 0.6114, 0.7216, 0.6528], ["O", 0.5283, 0.7127, 0.566], ["Sc", 0.8868, 0.8798, 0.5524], ["Sc", 0.6501, 0.5462, 0.644], ["O", 0.6935, 0.2241, 0.5965], ["Sc", 0.3374, 0.2183, 0.7044], ["O", 0.9824, 0.4912, 0.7976], ["O", 0.1672, 0.8516, 0.8628], ["O", 0.5048, 0.4103, 0.7916], ["Sc", 0.1814, 0.6959, 0.9052], ["O", 0.6117, 0.1241, 0.4719], ["Sc", 0.6391, 0.3709, 0.7264], ["O", 0.6784, 0.475, 0.9547], ["O", 0.2805, 0.3293, 0.7532], ["Sc", 0.1742, 0.6107, 0.6636], ["O", 0.7559, 0.2645, 0.5113], ["O", 0.7385, 0.7487, 0.7343], ["Sc", 0.8698, 0.3597, 0.7973], ["O", 0.1838, 0.5835, 0.9588], ["Sc", 0.8639, 0.6073, 0.7414], ["O", 0.1293, 0.0611, 0.7908], ["Sc", 0.8316, 0.3739, 0.5552], ["Y", 0.6541, 0.8314, 0.8066], ["O", 0.4594, 0.1334, 0.6604], ["Sc", 0.4935, 0.4221, 0.9245], ["O", 0.2723, 0.6413, 0.6081], ["O", 0.6315, 0.1236, 0.9943], ["O", 0.9158, 0.2004, 0.6831], ["O", 0.8516, 0.5522, 0.8928], ["O", 0.2385, 0.2447, 0.647], ["Sc", 0.3522, 0.3242, 0.538], ["O", 0.0737, 0.3028, 0.9409], ["Sc", 0.1262, 0.5609, 0.7635], ["Sc", 0.6045, 0.131, 0.9287], ["O", 0.4551, 0.2192, 0.5761], ["O", 0.7788, 0.7595, 0.5885], ["O", 0.6647, 0.8137, 0.8798], ["Sc", 0.7782, 0.0855, 0.7778], ["Y", 0.7025, 0.6575, 0.9206], ["O", 0.8099, 0.4305, 0.7392], ["Sc", 0.0581, 0.4144, 0.889], ["O", 0.587, 0.543, 0.8819], ["O", 0.1516, 0.3245, 0.8447], ["Y", 0.8432, 0.1206, 0.6212], ["O", 0.4108, 0.1949, 0.8303], ["Sc", 0.1383, 0.6143, 0.5641], ["O", 0.9776, 0.0365, 0.8758], ["Sc", 0.395, 0.4724, 0.7383], ["Y", 0.323, 0.0254, 0.8096], ["Sc", 0.408, 0.5729, 0.5734], ["O", 0.631, 0.6195, 0.4787], ["O", 0.1249, 0.1239, 0.4755], ["O", 0.3772, 0.8789, 0.9805], ["O", 0.3509, 0.7082, 0.8811], ["Y", 0.3779, 0.8538, 0.5523], ["O", 0.3734, 0.3648, 0.884], ["Y", 0.0517, 0.8754, 0.8035], ["Sc", 0.5317, 0.0126, 0.7049], ["O", 0.1563, 0.0107, 0.6861], ["Sc", 0.3476, 0.1855, 0.8991], ["O", 0.6669, 0.2237, 0.7684], ["O", 0.2911, 0.5463, 0.799], ["O", 0.2946, 0.6788, 0.5258], ["O", 0.032, 0.5279, 0.7088], ["Sc", 0.1362, 0.3121, 0.5987], ["O", 0.5523, 0.7344, 0.9566], ["O", 0.9966, 0.0129, 0.5898], ["O", 0.9446, 0.4586, 0.5138], ["O", 0.3728, 0.0598, 0.7388], ["O", 0.4564, 0.8822, 0.8289], ["Sc", 0.3112, 0.3691, 0.8205], ["O", 0.2142, 0.0973, 0.8711], ["O", 0.4978, 0.9709, 0.5926], ["Sc", 0.5659, 0.7164, 0.7151], ["O", 0.4659, 0.0472, 0.9047], ["O", 0.5047, 0.4642, 0.6132], ["O", 0.4777, 0.9647, 0.5055], ["Sc", 0.7711, 0.3913, 0.8917], ["Sc", 0.3555, 0.7256, 0.8152], ["O", 0.6948, 0.9806, 0.6626], ["O", 0.8607, 0.8713, 0.9814], ["O", 0.069, 0.8115, 0.9427], ["Sc", 0.6374, 0.8689, 0.6132], ["Sc", 0.688, 0.6567, 0.545], ["O", 0.214, 0.1876, 0.5616], ["O", 0.0428, 0.5436, 0.6184], ["Sc", 0.3402, 0.1089, 0.6099], ["O", 0.8213, 0.5847, 0.67], ["O", 0.7422, 0.0116, 0.9387], ["Sc", 0.8041, 0.8906, 0.7048], ["Y", 0.0366, 0.1141, 0.7284], ["O", 0.7489, 0.9868, 0.5722], ["O", 0.9279, 0.8386, 0.6604], ["Sc", 0.1213, 0.9716, 0.9066], ["Sc", 0.2749, 0.8886, 0.7135], ["O", 0.272, 0.574, 0.7141], ["Y", 0.9048, 0.4036, 0.6706], ["O", 0.2223, 0.0424, 0.9568]]}, "definitions": "The barrier for holes is the channel's valence edge less the insulator's, and that for electrons is the insulator's conduction edge less the channel's. By our own rule, the glass's valence edge passes over one filled level for every 20 anions, which in oxides usually puts it 0.2 to 0.7 eV under the highest, and with nitrogen can put it further. Its conduction edge passes over up to as many empty levels that are spread over fewer than ten atoms.", "run_times": ["r²SCAN and HSE06 on the channel's crystal in our DFT code (8 atoms): 227 s on 16 vCPUs (AMD EPYC).", "melt, quench and vibrations of the glass with PET-MAD, 6 runs (100 atoms): 1,062 to 2,041 s each on 4 vCPUs (AMD EPYC, Intel Xeon).", "r²SCAN relaxation of the glass in our DFT code, 6 runs (100 atoms): 71 to 405 s each on 16 vCPUs (AMD EPYC, Intel Xeon).", "levels of the glass in our DFT code, once with HSE06 and twice with dielectric-dependent PBE0, 6 runs (100 atoms): 217 to 459 s each on 16 vCPUs (AMD EPYC, Intel Xeon).", "melt and quench of the insulator on the channel with PET-MAD, 10 runs (229 atoms): 816 to 1,332 s each on 16 vCPUs (AMD EPYC, Intel Xeon).", "r²SCAN relaxation of the stack in our DFT code, 10 runs (229 atoms): 188 to 735 s each on 16 vCPUs (AMD EPYC, Intel Xeon)."]}